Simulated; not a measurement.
{"formula": "K2InCl5·H2O", "space_group": "Pnma", "property": "effective masses", "method": {"name": "r²SCAN without spin–orbit coupling or phonons, as the bare bands' conductivity masses, averaged over each edge's carriers at 300 K", "program": "The DFT code and BoltzTraP2 26.3.1", "known_error": "We have no test on bands as narrow as its holes', whose masses depend strongly on the functional, and whose real carriers often hop as small polarons, while in our tests the electrons' masses of 12 semiconductors were 8% off HSE06's."}, "notes": ["A carrier's mass is the harmonic mean over directions.", "The distance to the next band is the least at one k-point, among the states within 0.1 eV of the edge.", "A density-of-states mass gives the effective density of states at 300 K, and can lie under the conductivity mass where a band isn't parabolic.", "Values are capped at 50 mₑ. A heavier mass is only rough, and the interpolation's noise can make it far too light.", "The remaining notes are on the crystal's structure and ground state.", "The gap in r²SCAN is typically 20 to 30% too narrow, by our tests."], "structure": {"cell": {"a": 14.017, "b": 9.55, "c": 7.54}, "sites": [["K", "8d", 0.1522, 0.002, 0.1205], ["In", "4c", 0.3906, 0.25, 0.1911], ["O", "4c", 0.0223, 0.25, 0.4655], ["H", "8d", 0.0424, 0.1677, 0.5333], ["Cl", "4c", 0.2439, 0.25, 0.3782], ["Cl", "4c", 0.2935, 0.25, 0.9108], ["Cl", "4c", 0.4939, 0.25, 0.4662], ["Cl", "8d", 0.1033, 0.4876, 0.6945]], "relaxed_in": "r²SCAN", "starting_structure": "a measured one from the Crystallography Open Database"}, "values": {"electron_mass_mₑ": 0.55, "electron_masses_by_direction_mₑ": {"along b": 0.46, "along a": 0.6, "along c": 0.62}, "electron_density_of_states_mass_mₑ": 0.54, "effective_density_of_conduction_states_at_300_K_per_cm3": 1e+19, "conduction_bottom_at": "Γ", "distance_to_the_next_conduction_band_eV": 0.45, "hole_mass_mₑ": 12, "hole_masses_by_direction_mₑ": {"along b": 4.6, "along c": 43, "along a": "over 50"}, "hole_density_of_states_mass_mₑ": 10, "effective_density_of_valence_states_at_300_K_per_cm3": 8.1e+20, "valence_top_at": "Γ", "distance_to_the_next_valence_band_eV": 0.0}, "ground_state": {"method": "r²SCAN", "program": "dft", "energy_above_hull_meV_per_atom": 0, "magnetic_order": "none"}, "notes_on_the_results": {"notes": ["Holes, whose edge lies at Γ: 4.62 mₑ along b, 42.6 along c and 55 along a, with a harmonic mean of 11.6. Their density-of-states mass, with all bands and valleys, is 10.1 mₑ. At the edge's own wavevector, the next band lies 0.03 eV lower. Among the states within 0.1 eV of the edge, that vertical distance falls to zero."]}, "run_times": {"this_property": ["r²SCAN single point with band energies, 6 runs (44 atoms, 12 k-points): from 18 s (bands at 16 k-points) to 2.4 min (bands at 320 k-points) on 16 vCPUs (AMD EPYC), summing to 7.6 min.", "BoltzTraP2, band interpolation and Boltzmann transport (44 atoms, 22 bands, 283 irreducible k-points): 5 s on 4 vCPUs (Intel Xeon).", "Together these used 2.0 vCPU-hours."]}}